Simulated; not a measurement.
{"formula": "Ba2SmInSe5", "space_group": "Cmc2_1", "property": "relaxed structure and ground state", "method": {"name": "r²SCAN+rVV10", "program": "our DFT code", "in_general": "The crystal is relaxed with density functional theory in our DFT code, a plane-wave PAW code, using r²SCAN+rVV10, with spin. That is r²SCAN, a meta-GGA functional, with the nonlocal rVV10 term for dispersion forces. DFT starts from a learned potential's guess (PET-MAD or PET-OMat) where that lies near the starting structure, and from the starting structure too where the guess goes far. A few collinear magnetic orders are tried wherever a moment survives, and the relaxation keeps the starting symmetry unless such an order lowers it. All this is at 0 K, for perfectly ordered crystals, without zero-point energy, spin–orbit coupling or a Hubbard U.", "caveats": ["Sm's empty 4f level may really lie below the conduction band, and narrow the gap.", "Holding 4f in the core leaves false steps in formation energy. Beyond La's own error against measurement, our sesquioxides in plain r²SCAN are bound too weakly by 0.4 eV for each Pr, 0.25 for Nd and 0.1 for Sm, and too strongly by up to 0.1 for Tb to Er and 0.2 for Tm.", "The steps are smaller in alloys. The energy above competing phases mostly cancels these steps. A frozen 4f shell overstates the lanthanides' contraction. In our r²SCAN tests against measured cells, insulators' volumes were typically 2% too large with Pr or Nd and 1 to 2% too small with Dy to Tm, against 0.5% too large with Y, La or Lu.", "Our PAW files hold the 4f electrons of Sm in the core, as those of a trivalent ion, so its 4f moments and levels are left out unless a method treats that shell by name."]}, "notes": ["Sm is calculated as trivalent, with its 4f electrons held in the core, so their moment and levels are left out. Its PAW file is pslibrary's, regenerated by Quantum ESPRESSO 7.5's atomic code with an added f projector that was set by agreement with VASP.", "Holding 4f in the core leaves false steps in formation energy. Beyond La's own error against measurement, our sesquioxides in plain r²SCAN are bound too weakly by 0.4 eV for each Pr, 0.25 for Nd and 0.1 for Sm, and too strongly by up to 0.1 for Tb to Er and 0.2 for Tm. Gd's and Lu's, with 4f in the valence, are 0.15 and 0.2 too weak on that scale. The steps are smaller in alloys. The energy above competing phases mostly cancels these steps. A frozen 4f shell overstates the lanthanides' contraction. In our r²SCAN tests against measured cells, insulators' volumes were typically 2% too large with Pr or Nd and 1 to 2% too small with Dy to Tm, against 0.5% too large with Y, La or Lu. Sm's empty 4f level may really lie below the conduction band, and narrow the gap."], "values": {"volume_Å3_per_atom": 30.1, "density_g_per_cm3": 5.73, "band_gap_eV": 1.51, "least_direct_gap_eV": 1.51, "magnetic_order_without_4f_moments": "none"}, "structure": {"cell": {"a": 4.302, "b": 18.905, "c": 13.325}, "sites": [["Ba", "4a", 0, 0.1164, 0], ["Ba", "4a", 0, 0.1312, 0.3675], ["Sm", "4a", 0, 0.211, 0.6646], ["In", "4a", 0, 0.4486, 0.2449], ["Se", "4a", 0, 0.0481, 0.6322], ["Se", "4a", 0, 0.2909, 0.021], ["Se", "4a", 0, 0.3143, 0.3158], ["Se", "4a", 0, 0.3588, 0.6813], ["Se", "4a", 0, 0.4948, 0.9166]], "relaxed_in": "r²SCAN+rVV10", "starting_structure": "a measured one from the Crystallography Open Database", "before_relaxation": {"space_group": "Cmc2_1", "cell": {"a": 4.287, "b": 18.805, "c": 13.25}, "sites": [["Ba", "4a", 0, 0.1162, 0], ["Ba", "4a", 0, 0.1312, 0.3675], ["Sm", "4a", 0, 0.2108, 0.6642], ["In", "4a", 0, 0.4486, 0.2447], ["Se", "4a", 0, 0.0481, 0.6324], ["Se", "4a", 0, 0.291, 0.0208], ["Se", "4a", 0, 0.3143, 0.3153], ["Se", "4a", 0, 0.3588, 0.6814], ["Se", "4a", 0, 0.4948, 0.9163]]}}, "measured": ["Measured at 153 K: a = 4.287 Å, b = 18.805 Å and c = 13.250 Å (Yin et al., Inorganic Chemistry, 2012; COD 4329520). The relaxed volume is 1.4% larger. In the measured cell, the relaxed fractional coordinates put every atom within 0.01 Å of its measured place."], "notes_on_the_results": {"notes": ["Relaxed Ba₂SmInSe₅: space group Cmc2_1, 18 atoms in the primitive cell, 30.10 Å³ per atom, 5.73 g/cm³", "Neighbours: Ba1 and Ba2 have 8 Se at 3.27 to 3.86 Å [more Se from 4.62 Å]. Sm has 6 Se at 2.80 to 3.11 Å [SmSe₆ octahedron, uneven bonds, angles 84 to 97°]. In has 4 Se (1 at 2.53, 2 at 2.62 and 1 at 2.71 Å) [InSe₄, with angles of 95, 103, 110 and 121°]. Se1 has 2 In at 2.62 Å (110° apart), 1 Sm at 3.11 Å and 2 Ba at 3.57 and 3.86 Å. Se2 has 2 Sm at 2.88 Å (97° apart) and 3 Ba at 3.31 Å. Se3 has 1 In at 2.71 Å, 2 Sm at 2.99 Å and 3 Ba (2 at 3.52 and 1 at 3.53 Å). Se4 has 1 Sm at 2.80 Å and 4 Ba (2 at 3.27 and 2 at 3.29 Å). Se5 has 1 In at 2.53 Å and 4 Ba (2 at 3.28 and 2 at 3.34 Å). The shortest Sm–In distance is 3.86 Å.", "Formation energy: −1.935 eV per atom, from bcc Ba (space group Im-3m), rhombohedral Sm (space group R-3m), fcc In (space group Fm-3m) and trigonal Se (space group P3_121).", "Magnetism: no moments survive from a start with parallel spins. Sm's 4f moment is left out, since its 4f electrons are held in the core.", "Band gap (r²SCAN+rVV10): 1.51 eV, direct, at Γ."]}, "run_times": {"this_calculation": ["The learned potential PET-OMat, first guess at the structure, which DFT may not use (18 atoms): 9 s on 4 vCPUs (AMD EPYC).", "Our DFT code, r²SCAN+rVV10 single point (18 atoms, 20 k-points, spin-polarised): 37 s on 4 vCPUs (AMD EPYC).", "Our DFT code, r²SCAN+rVV10 single point (18 atoms, 80 k-points): 14 s on 16 vCPUs (AMD EPYC).", "Our DFT code, r²SCAN+rVV10 relaxation (18 atoms, 20 k-points, 6 steps): 26 s on 16 vCPUs (Intel Xeon).", "Our DFT code, r²SCAN+rVV10 single point with band energies (18 atoms, 20 k-points, bands at 48 k-points): 26 s on 16 vCPUs (AMD EPYC).", "Our DFT code, r²SCAN+rVV10 single point with band energies (18 atoms, 20 k-points, bands at 4 k-points): 20 s on 4 vCPUs (AMD EPYC).", "Together these used 22 vCPU-minutes."]}}